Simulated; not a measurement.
{"formula": "TaRuAs", "space_group": "F-43m", "property": "Seebeck coefficient against doping and temperature", "of": {"carriers": "holes"}, "method": {"name": "Boltzmann equation at a constant relaxation time, on HSE06's bands with spin–orbit coupling, as our own script fitted them to its levels and r²SCAN's", "program": "The DFT code and BoltzTraP2 26.3.1", "known_error": "In our tests on 16 doped crystals with gaps under 1 eV in r²SCAN, it missed 66 measured coefficients by 20 μV/K in the median, and nine in ten by under 70."}, "notes": ["BoltzTraP2 interpolated the bands from 152 k-points that symmetry leaves distinct, and misses further points near the edges by about 1 meV.", "Each mass is that of one parabolic band with as many holes and the same conductivity or Seebeck coefficient.", "While one sign of carrier conducts, the coefficient depends on how the relaxation time changes with energy, and not on its length. The second set of values has scattering in proportion to the density of states, which in doped crystals missed measurements by more, nearly always falling short, and sometimes had the wrong sign.", "Doping only moves the Fermi level in the static crystal's bands, which is crude at 10²¹ per cm³. Phonon drag and polarons are left out, and whether the crystal can be so doped or so heated isn't calculated."], "caution": "Some of these results are doubtful; see the notes after them.", "values": {"net_doping_per_cm3": [1e+18, 1e+19, 1e+20, 1e+21], "seebeck_coefficient_microvolt_per_K": {"300 K": [578, 382, 200, 74], "600 K": [690, 493, 299, 132], "900 K": [746, 555, 359, 178]}, "seebeck_coefficient_with_scattering_by_density_of_states_microvolt_per_K": {"300 K": [505, 309, 132, 44], "600 K": [613, 416, 226, 83], "900 K": [653, 478, 284, 115]}, "conductivity_over_relaxation_time_1e18_per_ohm_m_s": {"300 K": [0.043, 0.43, 4.2, 41], "600 K": [0.042, 0.42, 4.1, 40], "900 K": [0.04, 0.4, 4.0, 39]}, "undoped_seebeck_coefficient_microvolt_per_K": {"900 K": -234}, "undoped_seebeck_coefficient_with_scattering_by_density_of_states_microvolt_per_K": {"900 K": -609}, "undoped_conductivity_over_relaxation_time_1e18_per_ohm_m_s": {"900 K": 0.0049}, "undoped_carriers_of_each_sign_per_cm3": {"900 K": 4.3e+16}, "fermi_level_below_the_valence_band_top_eV": {"300 K": [-0.1, -0.04, 0.03, 0.17], "600 K": [-0.27, -0.15, -0.03, 0.15], "900 K": [-0.47, -0.29, -0.1, 0.12]}, "conductivity_mass_in_electron_masses": {"300 K": [0.66, 0.66, 0.66, 0.68], "600 K": [0.68, 0.68, 0.68, 0.7], "900 K": [0.7, 0.7, 0.71, 0.73]}, "seebeck_mass_in_electron_masses": {"300 K": [1.9, 1.9, 2.1, 2.5], "600 K": [2.3, 2.3, 2.4, 2.5], "900 K": [2.5, 2.5, 2.5, 2.6]}, "highest_power_factor_over_relaxation_time_1e10_W_per_m_K2_s": {"300 K": 23, "600 K": 70, "900 K": 120}, "doping_at_that_power_factor_per_cm3": {"300 K": 6e+20, "600 K": 1e+21, "900 K": 1e+21}, "seebeck_coefficient_at_that_power_factor_microvolt_per_K": {"300 K": 100, "600 K": 132, "900 K": 178}, "gap_of_these_bands_eV": 1.32}, "structure": {"cell": {"a": 5.934}, "sites": [["Ta", "4a", 0, 0, 0], ["Ru", "4c", 0.25, 0.25, 0.25], ["As", "4b", 0.5, 0.5, 0.5]], "relaxed_in": "r²SCAN", "starting_structure": "a calculated one from the Alexandria database"}, "ground_state": {"method": "r²SCAN", "program": "dft", "energy_above_hull_meV_per_atom": 0, "magnetic_order": "none"}, "notes_on_the_results": {"notes": ["The bands are r²SCAN's, corrected by a fit to HSE06's own levels at 58 k-points. Near the edges the fit misses a point that is left out of it by about 2 meV, on average.", "The bands have a gap of 1.32 eV, against a gap of 0.86 eV in r²SCAN with spin–orbit coupling.", "Within 0.3 eV of their top, the valence bands have maxima at L (4 valleys) and at L (4 valleys, 0.06 eV lower). Valleys with a barrier of under 15 meV between them count as one.", "At 900 K and light doping, the undoped crystal's own electrons and holes shrink the second set's values, which then hang on the gap.", "The undoped values hang on the gap, and the coefficient above all on the assumption that electrons and holes have the same relaxation time. At 900 K they hold only for a perfect crystal, since a real one's defects can outnumber so few carriers. At 300 and 600 K the gap is too wide for the sums to give them.", "The highest power factor is sought among the dopings of 10¹⁷ to 10²¹ per cm³ that give the coefficient the carriers' own sign, and leave the Fermi level within 0.5 eV of the gap. At 600 and 900 K it is still rising at one of those limits.", "The remaining notes are on the crystal's structure and ground state.", "At its size, the gap in r²SCAN is typically 20 to 40% too narrow, by our tests, and can be under half the real one."]}, "run_times": {"this_property": ["r²SCAN+SOC single point with band energies, 6 runs (3 atoms, 7×7×7 k-mesh): from 9 s (bands at 10 k-points) to 26 s (bands at 113 k-points) on 4 vCPUs (Intel Xeon), summing to 80 s.", "Gaussian-process model of a hybrid's correction to the bands, 3 runs: 1 to 2 s each on 4 vCPUs (AMD EPYC), summing to 5 s.", "HSE06+SOC single point with band energies, 2 runs (3 atoms, 5×5×5 k-mesh, light settings): 22 s (bands at 28 k-points) and 39 s (bands at 20 k-points) on 16 vCPUs (Intel Xeon).", "BoltzTraP2, band interpolation and Boltzmann transport (3 atoms, 10 bands, 152 irreducible k-points): 12 s on 4 vCPUs (AMD EPYC).", "BoltzTraP2, band interpolation and search for valleys (3 atoms, 10 bands, 152 irreducible k-points): 6 s on 4 vCPUs (AMD EPYC).", "Together these used 23 vCPU-minutes."]}}